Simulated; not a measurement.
{"formula": "Rb2TlInCl6", "space_group": "P2_1/c", "property": "orbital make-up of the electronic states", "method": {"name": "r²SCAN+rVV10, with Löwdin's projections of the states", "program": "our DFT code", "known_error": "In our tests on 61 crystals, our DFT code and VASP agreed within 0.05 eV on a centre and 1 point on a share nine times in ten, but another choice of orbitals often changes a share by 10 to 60% of itself, and typically moves a centre by 0.1 eV, or by 0.3 for an early metal's d and 0.7 for a metal's p."}, "notes": ["Our DFT code projects the states on free atoms' orbitals, made orthogonal by Löwdin's method, and our own script averages over energy, so counts and shares are approximate.", "A shell's centre is the mean energy of the middle 80% of its filled states, over all its element's atoms, and its marks are the means around their 10% and 90% points. Its count includes its share of the bonds, so a formally empty shell has one too.", "Energies are from the valence-band top, and states are counted down to −17 eV. A shell may have gaps between its marks, so its centre is a mean and needn't be a level. Weight in a distant band can pull a mark far out, and the centre too.", "The shares of the highest filled and the lowest empty state are means over any states that are degenerate with them. Those within 0.3 eV can differ, since a flatter band nearby can outweigh that state.", "The rest of the states lies in shells that aren't named, such as most elements' outer s, or in no orbital, as between the atoms. Most metals' empty p shells aren't projected on, so their neighbours' counts and shares take in part of that weight.", "These states are calculated without spin–orbit coupling, which would split In 5p, Rb 4p and Tl 6p.", "The remaining notes are on the crystal's structure and ground state.", "Without spin–orbit coupling, the gap in r²SCAN+rVV10 of a halide of Tl or Pb is typically about 10% too narrow."], "values": {"filled_shells": {"Rb 4p": {"electrons_per_atom": 6.0, "centre_eV": -9.15, "lower_mark_eV": -9.2, "upper_mark_eV": -9.1}, "Tl 6s": {"electrons_per_atom": 1.9, "centre_eV": -2.89, "lower_mark_eV": -4.9, "upper_mark_eV": -0.2}, "Tl 6p": {"electrons_per_atom": 0.8, "centre_eV": null, "lower_mark_eV": null, "upper_mark_eV": -1.6}, "In 5s": {"electrons_per_atom": 0.8, "centre_eV": -6.55, "lower_mark_eV": -14.6, "upper_mark_eV": -4.4}, "In 5p": {"electrons_per_atom": 1.4, "centre_eV": null, "lower_mark_eV": null, "upper_mark_eV": -2.6}, "Cl 3p": {"electrons_per_atom": 5.5, "centre_eV": -1.79, "lower_mark_eV": -3.6, "upper_mark_eV": -1.0}}, "shares_within_0.3_eV_of_the_valence_band_top_percent": {"Cl 3p": 64, "Tl 6s": 32, "In 5p": 1, "the rest": 2}, "shares_within_0.3_eV_of_the_conduction_band_bottom_percent": {"In 5s": 40, "Cl 3p": 24, "Tl 6p": 22, "the rest": 13}, "shares_of_the_highest_filled_state_percent": {"Cl 3p": 65, "Tl 6s": 33, "the rest": 2}, "shares_of_the_lowest_empty_state_percent": {"In 5s": 38, "Tl 6p": 28, "Cl 3p": 21, "the rest": 12}}, "structure": {"cell": {"a": 7.264, "b": 7.962, "c": 13.045, "beta": 124.77}, "sites": [["Rb", "4e", 0.286, 0.0821, 0.7533], ["Tl", "2a", 0, 0, 0], ["In", "2d", 0.5, 0, 0.5], ["Cl", "4e", 0.1746, 0.0279, 0.275], ["Cl", "4e", 0.2543, 0.6637, 0.0447], ["Cl", "4e", 0.3927, 0.2245, 0.0516]], "relaxed_in": "r²SCAN+rVV10", "starting_structure": "a calculated one from the Alexandria database"}, "ground_state": {"method": "r²SCAN+rVV10", "program": "our DFT code", "energy_above_hull_meV_per_atom": 23, "magnetic_order": "none"}, "notes_on_the_results": {"notes": ["Part of Tl 6p lies far down, among the s bands, which pull its lower mark down to −14.4 eV, and can pull its centre too, which comes out at −4.84 eV, so neither is given as a value.", "Part of In 5p lies far down, among the s bands, which pull its lower mark down to −14.2 eV, and can pull its centre too, which comes out at −7.46 eV, so neither is given as a value.", "The highest energy at which Rb 4p holds most of the states is −9.05 eV, and the next band begins 3.30 eV above that."]}, "run_times": {"this_property": ["Our DFT code, r²SCAN+rVV10 single point with density of states (20 atoms, 48 k-points, 336-point k-mesh for the density of states): 78 s on 16 vCPUs (Intel Xeon)."]}}